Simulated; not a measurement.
{"formula": "BaAg2SnSeS3", "space_group": "P1", "property": "Seebeck coefficient against doping and temperature", "of": {"carriers": "holes"}, "method": {"name": "Boltzmann equation at a constant relaxation time, on HSE06's bands with spin–orbit coupling, as our own script fitted them to its levels and r²SCAN's", "program": "The DFT code and BoltzTraP2 26.3.1", "known_error": "In our tests on 16 doped crystals with gaps under 1 eV in r²SCAN, it missed 66 measured coefficients by 20 μV/K in the median, and nine in ten by under 70."}, "notes": ["BoltzTraP2 interpolated the bands from 366 k-points that symmetry leaves distinct, and misses further points near the edges by about 1 meV.", "Each mass is that of one parabolic band with as many holes and the same conductivity or Seebeck coefficient.", "The values without an axis are for grains of all orientations side by side. In so low a symmetry the axes are the conductivity's principal ones, which are found anew at each doping and temperature.", "While one sign of carrier conducts, the coefficient depends on how the relaxation time changes with energy, and not on its length. The second set of values has scattering in proportion to the density of states, which in doped crystals missed measurements by more, nearly always falling short, and sometimes had the wrong sign.", "The highest power factor is sought among the dopings of 10¹⁷ to 10²¹ per cm³ that give the coefficient the carriers' own sign, and leave the Fermi level within 0.5 eV of the gap.", "Doping only moves the Fermi level in the static crystal's bands, which is crude at 10²¹ per cm³. Phonon drag and polarons are left out, and whether the crystal can be so doped or so heated isn't calculated.", "The remaining notes are on the crystal's structure and ground state.", "r²SCAN+rVV10 puts Cu's and Ag's filled d levels too high, so such a compound's gap is typically 0.6 to 1.1 eV too narrow, and can close."], "caution": "Some of these results are doubtful; see the notes after them.", "values": {"net_doping_per_cm3": [1e+18, 1e+19, 1e+20, 1e+21], "seebeck_coefficient_microvolt_per_K": {"300 K": [389, 200, 63, null], "600 K": [480, 286, 116, null], "900 K": [535, 339, 158, null]}, "seebeck_coefficient_with_scattering_by_density_of_states_microvolt_per_K": {"300 K": [339, 156, 36, null], "600 K": [428, 235, 74, null], "900 K": [479, 284, 107, null]}, "seebeck_coefficient_by_axis_microvolt_per_K": {"best conducting": {"300 K": [390, 200, 63, null], "600 K": [481, 286, 116, null], "900 K": [536, 339, 158, null]}, "second": {"300 K": [389, 200, 62, null], "600 K": [480, 285, 116, null], "900 K": [535, 339, 158, null]}, "third": {"300 K": [389, 199, 62, null], "600 K": [480, 285, 116, null], "900 K": [535, 339, 158, null]}}, "conductivity_over_relaxation_time_1e18_per_ohm_m_s": {"300 K": [0.065, 0.65, 6.0, null], "600 K": [0.062, 0.62, 5.8, null], "900 K": [0.059, 0.59, 5.6, null]}, "conductivity_over_relaxation_time_by_axis_1e18_per_ohm_m_s": {"best conducting": {"300 K": [0.086, 0.86, 7.9, null], "600 K": [0.082, 0.82, 7.7, null], "900 K": [0.078, 0.78, 7.4, null]}, "second": {"300 K": [0.073, 0.73, 6.7, null], "600 K": [0.07, 0.69, 6.5, null], "900 K": [0.066, 0.66, 6.2, null]}, "third": {"300 K": [0.037, 0.36, 3.3, null], "600 K": [0.035, 0.34, 3.2, null], "900 K": [0.033, 0.33, 3.1, null]}}, "undoped_seebeck_coefficient_microvolt_per_K": {"600 K": -183, "900 K": -100}, "undoped_seebeck_coefficient_with_scattering_by_density_of_states_microvolt_per_K": {"600 K": -463, "900 K": -294}, "undoped_seebeck_coefficient_by_axis_microvolt_per_K": {"best conducting": {"600 K": -289, "900 K": -184}, "second": {"600 K": 10, "900 K": 56}, "third": {"600 K": -287, "900 K": -187}}, "undoped_conductivity_over_relaxation_time_1e18_per_ohm_m_s": {"600 K": 2.1e-05, "900 K": 0.0019}, "undoped_conductivity_over_relaxation_time_by_axis_1e18_per_ohm_m_s": {"best conducting": {"600 K": 2.8e-05, "900 K": 0.0025}, "second": {"600 K": 2.2e-05, "900 K": 0.002}, "third": {"600 K": 1.3e-05, "900 K": 0.0012}}, "undoped_carriers_of_each_sign_per_cm3": {"600 K": 140000000000000.0, "900 K": 1.4e+16}, "fermi_level_below_the_valence_band_top_eV": {"300 K": [-0.05, 0.02, 0.16, null], "600 K": [-0.16, -0.03, 0.15, null], "900 K": [-0.29, -0.11, 0.12, null]}, "conductivity_mass_in_electron_masses": {"300 K": [0.43, 0.43, 0.47, null], "600 K": [0.45, 0.46, 0.49, null], "900 K": [0.48, 0.48, 0.51, null]}, "seebeck_mass_in_electron_masses": {"300 K": [0.44, 0.45, 0.46, null], "600 K": [0.45, 0.45, 0.47, null], "900 K": [0.46, 0.46, 0.47, null]}, "highest_power_factor_over_relaxation_time_1e10_W_per_m_K2_s": {"300 K": 2.9, "600 K": 7.9, "900 K": 14}, "doping_at_that_power_factor_per_cm3": {"300 K": 2e+19, "600 K": 7e+19, "900 K": 1e+20}, "seebeck_coefficient_at_that_power_factor_microvolt_per_K": {"300 K": 137, "600 K": 135, "900 K": 138}, "gap_of_these_bands_eV": 1.21}, "structure": {"cell": {"a": 6.4, "b": 6.44, "c": 6.487, "alpha": 115.2, "beta": 111.86, "gamma": 101.19}, "sites": [["Ag", "1a", 0, 0, 0], ["Ag", "1a", 0.3861, 0.356, 1.0005], ["Ba", "1a", 0.7019, 0.1931, 0.512], ["Sn", "1a", 0.1956, 0.6853, 0.4907], ["Se", "1a", 0.2312, 0.7214, 0.9069], ["S", "1a", 0.1741, 0.0612, 0.5101], ["S", "1a", 0.5612, 0.6531, 0.4849], ["S", "1a", 0.8306, 0.3162, 0.105]], "relaxed_in": "r²SCAN+rVV10", "starting_structure": "a calculated one from the Open Quantum Materials Database"}, "ground_state": {"method": "r²SCAN+rVV10", "program": "dft", "energy_above_hull_meV_per_atom": 4, "magnetic_order": "none"}, "notes_on_the_results": {"notes": ["The bands are r²SCAN's, corrected by a fit to HSE06's own levels at 44 k-points. Near the edges the fit misses a point that is left out of it by about 1 meV, on average.", "The bands have a gap of 1.21 eV, against a gap of 0.68 eV in r²SCAN with spin–orbit coupling.", "Within 0.3 eV of their top, the valence bands have maxima at the zone-boundary point k = (0.5, 0.5, −0.5) (one valley). Here k is in the reciprocal axes of the conventional cell. Valleys with a barrier of under 15 meV between them count as one.", "The undoped values hang on the gap, and the coefficient above all on the assumption that electrons and holes have the same relaxation time. At 600 and 900 K they hold only for a perfect crystal, since a real one's defects can outnumber so few carriers. At 600 K the coefficient can be tens of μV/K off, since the sums count no state over 18 kT from the Fermi level. At 300 K the gap is too wide for the sums to give them.", "A null Seebeck coefficient at one doping is where the Fermi level would lie over 0.5 eV beyond the gap, which wasn't calculated."]}, "run_times": {"this_property": ["r²SCAN single point (8 atoms, 4×4×4 k-mesh): 13 s on 4 vCPUs (AMD EPYC).", "r²SCAN single point (8 atoms, 6×6×6 k-mesh): 13 s on 16 vCPUs (AMD EPYC).", "r²SCAN single point with band energies (8 atoms, 5×5×5 k-mesh, bands at 373 k-points): 24 s on 16 vCPUs (AMD EPYC).", "r²SCAN single point with band energies, 2 runs (8 atoms, 5×5×5 k-mesh): 21 s (bands at 15 k-points) and 25 s (bands at 30 k-points) on 4 vCPUs (AMD EPYC).", "r²SCAN+SOC single point with band energies, 6 runs (8 atoms, 5×5×5 k-mesh): from 21 s (bands at 4 k-points) to 69 s (bands at 139 k-points) on 16 vCPUs (AMD EPYC), summing to 4.0 min.", "Gaussian-process model of a hybrid's correction to the bands, 3 runs: 1 s each on 4 vCPUs (AMD EPYC), summing to 3 s.", "HSE06+SOC single point with band energies, 2 runs (8 atoms, 3×3×3 k-mesh, light settings): 1.8 min (bands at 12 k-points) and 2.2 min (bands at 18 k-points) on 16 vCPUs (AMD EPYC).", "BoltzTraP2, band interpolation and Boltzmann transport (8 atoms, 4 bands, 366 irreducible k-points): 6 s on 4 vCPUs (AMD EPYC).", "BoltzTraP2, band interpolation and search for valleys (8 atoms, 4 bands, 366 irreducible k-points): 4 s on 4 vCPUs (AMD EPYC).", "Together these used 2.4 vCPU-hours."]}}